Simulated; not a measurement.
{"formula": "AgTaO3", "space_group": "R-3", "property": "band gap", "method": {"name": "HSE06, without phonons or spin–orbit coupling, but for the values that name the coupling", "program": "dft", "known_error": "In our tests on 25 oxides of early transition metals to which it gave 2 to 4 eV, HSE06 missed the measured gap, mostly an edge of absorption, by 0.4 eV on average, and was usually too wide."}, "notes": ["HSE06's band edges were sought on its k-mesh, at points where the ground state's bands lie at or near their edges, and where its own levels pointed to a narrower gap. So a place that symmetry doesn't fix is usually taken from those bands, and is only rough.", "The change that spin–orbit coupling makes to the gap is from HSE06 made self-consistent with it.", "Coordinates of k are in the reciprocal axes of the conventional cell."], "values": {"band_gap_eV": 3.95, "gap_type": "indirect", "valence_top_at": "near k = (0.27, −0.08, 0.65)", "conduction_bottom_at": "Γ", "least_direct_gap_eV": 4.01, "least_direct_gap_at": "Γ", "band_gap_with_spin_orbit_eV": 3.91, "least_direct_gap_with_spin_orbit_eV": 3.96}, "structure": {"cell": {"a": 5.355, "c": 16.424}, "sites": [["Ag", "6c", 0, 0, 0.1397], ["Ta", "6c", 0, 0, 0.3454], ["O", "18f", 0.0099, 0.3972, 0.9323]], "relaxed_in": "r²SCAN", "starting_structure": "a calculated one from the Open Quantum Materials Database"}, "ground_state": {"method": "r²SCAN", "program": "dft", "energy_above_hull_meV_per_atom": 23, "band_gap_eV": 2.71, "band_gap_with_spin_orbit_eV": 2.66, "magnetic_order": "none"}, "notes_on_the_results": {"notes": ["The remaining notes are on the crystal's structure and ground state.", "The crystal lies 23 meV per atom above another structure of this formula, one from the Materials Project in space group R-3c."]}, "run_times": {"this_property": ["HSE06 single point with band energies, 2 runs (10 atoms): 8 s (25 k-points, bands at 1 k-point) and 14 s (81 k-points, bands at 4 k-points) on 16 vCPUs (AMD EPYC).", "HSE06+SOC single point with band energies (10 atoms, 25 k-points, bands at 1 k-point): 51 s on 16 vCPUs (Intel Xeon).", "Together these used 19 vCPU-minutes."]}}